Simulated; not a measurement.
{"formula": "Ni5IrTe12", "space_group": "C2/m", "property": "relaxed structure and formation energy", "method": {"name": "r²SCAN+rVV10", "program": "dft", "known_error": "On layered crystals in our tests, it missed measured formation enthalpies by 0.08 eV per atom and volumes by 1.9% on average. Its competing phases and elements may have used any of our builds. Put on one zero, their energies agreed within 0.13 meV per atom in nine of ten, but about one magnetic run in fifty ended in another state."}, "notes": ["A learned potential took the relaxation's first steps, and DFT finished it. No distortion of lower symmetry was looked for, except any that an order of spins or orbitals brings, so the crystal may be unstable against one.", "The values with spin–orbit coupling rest on a further run, with no atom moved. All the others leave it out.", "The hull is built from a list of measured and predicted phases of these elements, in the same method. Most of those were relaxed by a learned potential and then loosely by DFT, which in a few left the potential's cell as it was.", "In our tests the cohesive energies of 22 transition metals missed by 0.4 eV per atom on average, and a compound carries its elements' errors in proportion.", "The states at the Fermi level are averaged over about 0.1 eV.", "A label such as Ni1 counts that element's sites, in the structure's order.", "The formation energy is relative to ferromagnetic fcc Ni, fcc Ir and trigonal Te.", "Our list of phases has no other structure of this formula, so none was compared."], "structure": {"cell": {"a": 6.648, "b": 11.532, "c": 11.405, "beta": 101.33}, "sites": [["Ni", "2a", 0, 0, 0], ["Ni", "4g", 0, 0.333, 0], ["Ni", "4h", 0, 0.1668, 0.5], ["Ir", "2d", 0, 0.5, 0.5], ["Te", "4i", 0.116, 0, 0.3817], ["Te", "4i", 0.2957, 0, 0.8841], ["Te", "8j", 0.1313, 0.328, 0.3815], ["Te", "8j", 0.2064, 0.1663, 0.1173]], "relaxed_in": "r²SCAN+rVV10", "before_relaxation": {"source": "a guess, made by putting other elements into a known structure and scaling its cell", "space_group": "C2/m", "cell": {"a": 6.729, "b": 11.689, "c": 11.377, "beta": 102.28}, "sites": [["Ni", "2a", 0, 0, 0], ["Ni", "4g", 0, 0.3331, 0], ["Ni", "4h", 0, 0.1668, 0.5], ["Ir", "2d", 0, 0.5, 0.5], ["Te", "4i", 0.1137, 0, 0.3813], ["Te", "4i", 0.2925, 0, 0.8833], ["Te", "8j", 0.1267, 0.3285, 0.3806], ["Te", "8j", 0.2087, 0.1666, 0.1182]]}}, "values": {"formation_energy_eV_per_atom": -0.249, "energy_above_hull_meV_per_atom": 11, "cohesive_energy_eV_per_atom": 3.7, "band_gap_eV": 0.0, "states_at_fermi_level_per_eV_per_atom": 0.46, "unenhanced_sommerfeld_coefficient_mJ_per_K2_per_mol_of_atoms": 1.1, "density_g_per_cm3": 7.81, "volume_Å3_per_atom": 23.81, "magnetic_order": "none", "formation_energy_with_spin_orbit_eV_per_atom": -0.249, "band_gap_with_spin_orbit_eV": 0.0, "states_at_fermi_level_with_spin_orbit_per_eV_per_atom": 0.45, "dimensions_of_bonding": 2, "is_polar": false, "nearest_neighbours_Å": {"Ni–Te": 2.55, "Ir–Te": 2.64}, "neighbours": {"Ni1, Ni2 and Ni3": "6 Te at 2.55 to 2.58 Å [NiTe₆ octahedron, angles 82 to 97°]", "Ir": "6 Te at 2.64 Å [IrTe₆ octahedron, angles 83 to 97°]", "Te1 and Te3": "2 Ni at 2.55 to 2.56 Å and 1 Ir at 2.64 Å", "Te2 and Te4": "3 Ni at 2.57 to 2.58 Å"}, "shortest_distances_of_other_pairs_Å": {"Ni–Ni": 3.84, "Ni–Ir": 3.84}, "lowest_mixture_of_other_formulas": [{"formula": "NiTe2", "space_group": "P-3m1", "share_of_atoms": 0.833, "formation_energy_eV_per_atom": -0.245, "structure_is_from": "the Materials Project"}, {"formula": "IrTe2", "space_group": "C2/m", "share_of_atoms": 0.167, "formation_energy_eV_per_atom": -0.341, "structure_is_from": "the Materials Project"}], "energy_above_that_mixture_meV_per_atom": 11}, "notes_on_the_results": {"notes": ["Through their 6 Te, Ni1 and Ni2 each share edges with 6 Ni. Through its 6 Te, Ni3 shares edges with 3 Ni and 3 Ir. Through its 6 Te, Ir shares edges with 6 Ni.", "The strongest bonds, judged by their lengths, form layers, and the shortest contact between those is Te–Te at 3.66 Å.", "No lower state came from starting with parallel or opposed spins. The first, coarse run had moments, which died in the relaxation."]}, "run_times": {"relaxation_and_ground_state": ["The learned potential PET-OMat, first guess at the structure, which DFT may not use (18 atoms): 9 s on 4 vCPUs (AMD EPYC).", "r²SCAN+rVV10 single point, 12 runs: from 10 s (18 atoms, 96 k-points, light settings) to 79 s (36 atoms, 48 k-points, spin-polarised, light settings) on 16 vCPUs (Intel Xeon), summing to 6.1 min.", "r²SCAN+rVV10 relaxation, 3 runs (18 atoms): from 75 s (245 k-points, 4 steps) to 1.8 min (96 k-points, spin-polarised, 6 steps) on 16 vCPUs (Intel Xeon), summing to 4.6 min.", "r²SCAN+rVV10 single point with band energies (18 atoms, 120 k-points, bands at 159 k-points): 68 s on 16 vCPUs (Intel Xeon).", "r²SCAN+rVV10 single point with density of states (18 atoms, 54 k-points, 432-point k-mesh for the density of states): 18 s on 16 vCPUs (AMD EPYC).", "r²SCAN+rVV10+SOC single point with density of states (18 atoms, 54 k-points, 432-point k-mesh for the density of states): 2.2 min on 16 vCPUs (Intel Xeon).", "Together these used 3.8 vCPU-hours."]}}